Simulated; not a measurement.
{"material": "amorphous SiO₂/largely crystalline HfO₂ with an oxide layer of 50% La and 50% W, at 10.9×10¹⁴ cations/cm²", "family": "thinner and thicker dipole layers between amorphous silica and largely crystalline hafnia", "design": {"dopant": "W", "codopant": "La", "share": 50, "cations": 12}, "added_cations_1e14_per_cm2": {"La": 5.44, "W": 5.44}, "method": "Learned potentials made this structure. NEP89 quenched the two films, and PET-MAD relaxed them, and then, with every mass set to 25 u, melted the middle of the stack at 5000 K, held it at 3200 K for 4.5 ps, cooled it to 1400 K in 9 ps and then to 100 K, and relaxed it. r²SCAN at 500 eV (PAW, Γ point, dipole correction) then relaxed it for up to 12 steps, towards 0.12 eV/Å. Atoms tagged 0 stayed where the potentials put them, and those tagged 2 moved as one body. The undoped stacks' and crystalline oxides' values were calculated beforehand in the DFT code, with the same PAW files. A threshold shift is the vacuum step of a blank, which is the same stack with a layer of HfO₂, less this stack's. The blank's layer has as many cations as this one. What HSE06 adds to the blank is taken from a blank with eight. No cell was tested for whether bonds still join the silica to the hafnia.", "check_against_measurements": "At this dose the method failed its check. With La, Al and Y, mean shifts from the blank were 0.37 V off, where predicting no shift gives 0.29, though the three came out in the measured order. From the stack with no layer, which wasn't the check's zero, they were 0.20 V off. The measured values were interpolated or scaled from other doses, and the other elements and quantities are unchecked at this one. Measured with La alone, in other stacks: −55 mV for each 10¹⁴/cm² (Suarez-Segovia et al., IEEE Electron Device Letters), and −0.35 V from a cap of unknown dose (Sato et al., VLSI Symposium 2008). No measured shift was compared for W.", "limits": "There is no silicon channel, gate metal or fixed charge, and the layer was put at the interface by hand. The potentials have no explicit long-range electrostatics. PET-MAD's energies favour large dipoles more than r²SCAN's do, so it probably exaggerates differences between layers. The slab's free faces can set its gap. The melt's height is fixed by an assumed volume for each oxide, which the added thickness mostly repeats.", "note": "This is one small glass. Its step scatters from glass to glass by 0.6 to 1.2 V, depending on the layer, so only the mean of many is a prediction. A state's shares are as the DFT code divides it among the atoms, and another division would give other shares.", "zero_of_the_shifts": "The blank only adds HfO₂ to HfO₂, which should shift nothing, yet its vacuum step lies 0.41 ± 0.05 V from that of the stack with no layer, for an unknown cause. So the zero of these shifts is unsure by about that much, and those from the blank were mostly more negative than the measured ones.", "threshold_shift_of_all_cells_V": {"mean": -0.725, "standard_error": 0.071, "cells": 125, "mean_from_the_stack_with_no_layer": -0.318}, "r2SCAN": {"vacuum_step_hafnia_less_silica_eV": -1.654, "slab_gap_eV": 2.783, "highest_filled_state_shares": {"O": 0.95, "Si": 0.04, "Hf": 0.0, "W": 0.0, "La": 0.01}, "lowest_empty_state_shares": {"O": 0.38, "Si": 0.0, "Hf": 0.05, "W": 0.5, "La": 0.06}, "threshold_shift_V": -0.291, "largest_force_left_eV_per_angstrom": 0.11, "dopants": {"La": {"effective_coordination_number": 5.89, "oxygen_bond_angstrom": 2.456, "share_of_its_oxygens_on_Si": 0.31, "share_of_its_oxygens_on_Hf": 0.34}, "W": {"effective_coordination_number": 4.45, "oxygen_bond_angstrom": 1.839, "share_of_its_oxygens_on_Si": 0.06, "share_of_its_oxygens_on_Hf": 0.55}}, "Si_O_Si_bridges": 45, "oxygens_on_one_Si": 7, "O_O_bonds": 0}, "structure_from_the_learned_potentials": {"cell_angstrom": [10.5, 10.5, 32.0], "elements": "O O O O O Si Si O O O O O O O Si O O Si O O O Si Si Si Si O O Si O O O Si O Si O O O O O O O Si O O O Si O Si O O Si Si O O Si O Si O O Si Si O O O Si O Si O O Si O Si Hf Hf Hf Hf Hf O O O O Hf O O Hf O Hf Hf Hf O O O O Hf O Hf O O O O O O O O O O O O O O O Hf Hf O Hf O Hf O O O Hf O Hf O O O O Hf O Hf O Hf Hf Hf O O O O O O O O O Hf W O O O O O O O W La O O O W W O W La O O O O O O O O O La O O La O O W O O La La O", "tags": "111011110011111000011110100010110000011011011000010000010010110001100001212121212122212122111222111222212211211212212212111122111111212212212211111111111111111111111111111111111111111", "positions_angstrom": [[4.603, 8.809, 12.499], [2.475, 8.765, 10.861], [2.384, 4.703, 10.02], [6.349, 4.383, 5.822], [6.884, 8.77, 9.572], [3.159, 9.416, 12.196], [1.035, 5.159, 12.933], [2.608, 5.479, 12.506], [3.03, 7.819, 6.175], [0.044, 4.913, 8.553], [10.369, 0.158, 10.189], [9.856, 1.904, 12.115], [8.224, 10.187, 11.49], [7.394, 5.198, 11.434], [2.839, 1.65, 10.705], [4.617, 9.996, 6.343], [5.6, 1.878, 5.829], [1.66, 4.864, 8.609], [2.139, 3.711, 7.577], [2.395, 9.084, 13.616], [0.387, 6.551, 13.35], [6.264, 4.973, 10.258], [2.515, 9.407, 9.364], [7.954, 4.515, 6.087], [7.404, 6.279, 12.632], [3.749, 8.804, 8.524], [10.024, 2.492, 7.508], [2.183, 3.877, 5.956], [6.508, 3.41, 9.792], [4.959, 3.397, 7.902], [0.015, 10.165, 12.96], [10.453, 2.985, 11.024], [3.728, 3.622, 5.526], [8.817, 10.15, 6.223], [9.662, 0.844, 5.491], [1.021, 2.878, 5.361], [1.15, 9.013, 8.522], [4.785, 4.986, 10.975], [6.421, 6.223, 9.199], [2.187, 6.271, 8.014], [0.207, 4.422, 11.714], [3.286, 4.508, 11.358], [5.723, 0.973, 8.302], [9.384, 8.398, 9.9], [2.661, 0.492, 9.496], [6.803, 7.678, 8.374], [1.872, 5.429, 5.548], [10.202, 9.527, 9.005], [5.679, 7.827, 7.205], [2.951, 0.567, 12.017], [5.149, 3.364, 6.274], [10.038, 2.383, 5.881], [9.385, 9.998, 7.724], [8.171, 4.303, 7.702], [5.798, 0.552, 6.719], [4.278, 2.187, 10.145], [9.48, 3.697, 8.45], [8.848, 3.365, 5.341], [1.308, 2.308, 10.468], [4.233, 8.568, 7.01], [8.026, 8.746, 10.75], [9.286, 3.118, 9.923], [7.244, 10.468, 6.34], [8.555, 5.945, 5.57], [9.135, 7.288, 6.29], [3.026, 3.015, 11.995], [5.424, 2.408, 9.07], [8.223, 7.359, 7.648], [0.26, 7.228, 6.467], [1.817, 6.752, 6.503], [8.934, 8.699, 5.488], [9.732, 0.287, 11.702], [0.935, 1.3, 26.223], [2.776, 2.891, 21.027], [3.529, 3.05, 25.138], [4.604, 8.415, 22.38], [8.778, 6.55, 25.115], [6.72, 1.976, 22.438], [2.413, 4.799, 24.843], [5.555, 9.99, 21.335], [7.658, 4.801, 24.83], [1.964, 2.238, 17.216], [4.9, 3.054, 26.612], [7.342, 10.044, 26.648], [6.194, 1.298, 26.234], [9.347, 3.126, 22.884], [3.53, 6.552, 25.135], [5.07, 0.196, 19.482], [8.776, 10.05, 25.114], [2.086, 3.048, 26.659], [0.806, 6.842, 21.879], [8.916, 6.548, 23.009], [1.533, 4.38, 21.77], [6.195, 4.8, 26.232], [10.144, 3.05, 26.59], [0.939, 4.798, 26.225], [9.082, 5.06, 20.916], [4.485, 1.833, 20.572], [3.4, 3.83, 17.352], [4.939, 1.306, 24.653], [4.94, 8.3, 24.651], [7.343, 6.55, 26.646], [2.085, 6.55, 26.652], [1.794, 6.279, 19.072], [7.659, 8.299, 24.827], [10.186, 1.303, 24.633], [1.828, 2.246, 19.281], [7.17, 3.541, 14.689], [10.187, 8.304, 24.635], [6.431, 7.568, 22.25], [0.293, 9.82, 21.34], [6.196, 8.298, 26.23], [9.965, 8.373, 22.429], [7.343, 3.051, 26.648], [0.938, 8.301, 26.223], [1.372, 1.496, 21.63], [3.528, 10.053, 25.134], [4.899, 10.053, 26.606], [9.069, 1.772, 20.729], [2.084, 10.051, 26.656], [1.269, 0.212, 19.67], [3.138, 10.017, 19.903], [4.938, 1.206, 22.543], [3.708, 10.063, 23.06], [10.145, 6.551, 26.589], [4.899, 6.552, 26.611], [3.643, 2.736, 22.878], [3.044, 8.238, 18.7], [6.817, 6.247, 19.72], [2.69, 6.076, 21.247], [7.202, 3.056, 19.557], [10.315, 5.026, 22.525], [8.776, 3.051, 25.115], [10.118, 1.133, 22.415], [2.411, 1.302, 24.84], [10.187, 4.798, 24.637], [3.56, 6.682, 22.922], [2.414, 8.304, 24.842], [4.937, 4.805, 24.652], [1.07, 8.712, 18.937], [10.143, 10.056, 26.588], [7.658, 1.3, 24.837], [3.753, 4.606, 20.323], [7.748, 3.258, 21.484], [7.469, 6.434, 21.354], [7.39, 5.292, 16.687], [5.918, 6.104, 13.367], [0.51, 2.16, 15.882], [6.754, 4.916, 22.066], [7.082, 0.396, 18.816], [7.764, 7.704, 11.97], [4.529, 1.229, 17.728], [3.846, 10.391, 16.563], [4.273, 7.683, 14.428], [8.025, 8.104, 17.919], [4.731, 9.255, 18.079], [8.219, 5.951, 14.04], [6.486, 5.118, 15.023], [8.414, 1.562, 18.859], [3.05, 1.304, 15.578], [8.058, 7.486, 16.281], [0.409, 8.374, 14.505], [8.546, 2.497, 17.373], [4.984, 9.901, 15.337], [2.06, 6.243, 15.974], [2.005, 0.305, 17.653], [8.79, 7.806, 20.854], [3.976, 6.362, 17.962], [3.795, 7.645, 20.565], [0.925, 4.042, 14.12], [8.668, 8.807, 15.297], [1.566, 1.724, 13.763], [4.805, 4.969, 15.48], [9.896, 0.555, 18.7], [9.996, 7.078, 18.969], [9.681, 6.558, 16.506], [8.962, 10.059, 23.03], [2.4, 5.385, 17.449], [0.879, 4.295, 17.529], [2.904, 8.739, 16.511], [9.631, 4.06, 15.726], [5.495, 4.571, 18.522], [6.338, 7.291, 15.658]]}, "structure_after_r2SCAN": {"cell_angstrom": [10.5, 10.5, 32.0], "elements": "O O O O O Si Si O O O O O O O Si O O Si O O O Si Si Si Si O O Si O O O Si O Si O O O O O O O Si O O O Si O Si O O Si Si O O Si O Si O O Si Si O O O Si O Si O O Si O Si Hf Hf Hf Hf Hf O O O O Hf O O Hf O Hf Hf Hf O O O O Hf O Hf O O O O O O O O O O O O O O O Hf Hf O Hf O Hf O O O Hf O Hf O O O O Hf O Hf O Hf Hf Hf O O O O O O O O O Hf W O O O O O O O W La O O O W W O W La O O O O O O O O O La O O La O O W O O La La O", "tags": "111011110011111000011110100010110000011011011000010000010010110001100001212121212122212122111222111222212211211212212212111122111111212212212211111111111111111111111111111111111111111", "positions_angstrom": [[4.593, 8.736, 12.43], [2.456, 8.786, 10.825], [2.387, 4.655, 10.008], [6.349, 4.383, 5.822], [6.877, 8.799, 9.541], [3.174, 9.409, 12.142], [1.031, 5.208, 12.859], [2.618, 5.504, 12.457], [3.03, 7.819, 6.175], [0.044, 4.913, 8.553], [10.33, 0.186, 10.167], [9.753, 1.935, 12.108], [8.196, 10.191, 11.495], [7.417, 5.184, 11.403], [2.868, 1.649, 10.699], [4.617, 9.996, 6.343], [5.6, 1.878, 5.829], [1.66, 4.864, 8.609], [2.139, 3.711, 7.577], [2.391, 9.085, 13.543], [0.384, 6.603, 13.261], [6.281, 4.966, 10.226], [2.512, 9.433, 9.335], [7.954, 4.515, 6.087], [7.369, 6.283, 12.579], [3.749, 8.804, 8.524], [10.024, 2.492, 7.508], [2.183, 3.877, 5.956], [6.531, 3.398, 9.779], [4.959, 3.397, 7.902], [0.034, 10.218, 12.912], [10.416, 2.994, 11.034], [3.728, 3.622, 5.526], [8.817, 10.15, 6.223], [9.662, 0.844, 5.491], [1.021, 2.878, 5.361], [1.15, 9.013, 8.522], [4.8, 4.999, 10.933], [6.432, 6.228, 9.19], [2.187, 6.271, 8.014], [0.187, 4.46, 11.653], [3.313, 4.512, 11.332], [5.723, 0.973, 8.302], [9.382, 8.407, 9.918], [2.64, 0.522, 9.47], [6.803, 7.678, 8.374], [1.872, 5.429, 5.548], [10.202, 9.527, 9.005], [5.679, 7.827, 7.205], [3.042, 0.56, 11.987], [5.149, 3.364, 6.274], [10.038, 2.383, 5.881], [9.385, 9.998, 7.724], [8.171, 4.303, 7.702], [5.798, 0.552, 6.719], [4.284, 2.199, 10.121], [9.48, 3.697, 8.45], [8.848, 3.365, 5.341], [1.292, 2.256, 10.617], [4.233, 8.568, 7.01], [8.004, 8.763, 10.728], [9.277, 3.101, 9.91], [7.244, 10.468, 6.34], [8.555, 5.945, 5.57], [9.135, 7.288, 6.29], [3.083, 3.029, 11.987], [5.437, 2.409, 9.058], [8.223, 7.359, 7.648], [0.26, 7.228, 6.467], [1.817, 6.752, 6.503], [8.934, 8.699, 5.488], [9.693, 0.313, 11.679], [0.675, 1.249, 26.008], [2.536, 2.864, 20.831], [3.269, 3.0, 24.924], [4.353, 8.372, 22.176], [8.517, 6.499, 24.9], [6.464, 1.962, 22.238], [2.153, 4.748, 24.628], [5.341, 9.96, 21.167], [7.398, 4.75, 24.616], [1.771, 2.179, 17.071], [4.64, 3.004, 26.397], [7.082, 9.994, 26.434], [5.934, 1.248, 26.02], [9.082, 3.09, 22.673], [3.27, 6.501, 24.921], [4.874, 0.15, 19.315], [8.515, 9.999, 24.899], [1.826, 2.997, 26.445], [0.549, 6.799, 21.644], [8.662, 6.499, 22.796], [1.284, 4.346, 21.565], [5.934, 4.749, 26.017], [9.884, 2.999, 26.375], [0.679, 4.747, 26.01], [8.839, 5.022, 20.693], [4.228, 1.777, 20.386], [3.182, 3.781, 17.192], [4.679, 1.256, 24.438], [4.68, 8.25, 24.437], [7.083, 6.499, 26.431], [1.825, 6.5, 26.437], [1.624, 6.287, 18.877], [7.399, 8.249, 24.613], [9.926, 1.253, 24.419], [1.575, 2.211, 19.101], [7.21, 3.557, 14.52], [9.927, 8.253, 24.42], [6.19, 7.544, 22.012], [0.057, 9.785, 21.164], [5.936, 8.247, 26.015], [9.72, 8.326, 22.217], [7.082, 3.0, 26.433], [0.678, 8.25, 26.008], [1.111, 1.46, 21.43], [3.268, 10.002, 24.92], [4.638, 10.002, 26.392], [8.824, 1.754, 20.511], [1.824, 10.0, 26.441], [1.039, 0.168, 19.508], [2.909, 9.985, 19.734], [4.687, 1.168, 22.34], [3.449, 10.015, 22.848], [9.885, 6.5, 26.375], [4.639, 6.501, 26.397], [3.377, 2.688, 22.686], [2.804, 8.22, 18.534], [6.585, 6.24, 19.485], [2.453, 6.03, 21.035], [6.942, 3.022, 19.345], [10.065, 4.978, 22.308], [8.516, 3.0, 24.9], [9.856, 1.089, 22.202], [2.151, 1.252, 24.625], [9.927, 4.748, 24.422], [3.303, 6.644, 22.722], [2.154, 8.253, 24.627], [4.677, 4.754, 24.438], [0.827, 8.684, 18.767], [9.883, 10.005, 26.374], [7.398, 1.249, 24.622], [3.504, 4.562, 20.107], [7.491, 3.225, 21.266], [7.231, 6.406, 21.126], [7.455, 5.316, 16.539], [5.876, 5.995, 13.306], [0.358, 2.13, 15.719], [6.505, 4.892, 21.838], [6.856, 0.378, 18.577], [7.66, 7.717, 11.924], [4.332, 1.197, 17.582], [3.682, 10.36, 16.406], [4.2, 7.628, 14.336], [7.942, 8.132, 17.702], [4.506, 9.214, 17.93], [8.193, 6.034, 13.991], [6.474, 5.085, 14.947], [8.202, 1.535, 18.64], [2.903, 1.279, 15.435], [8.014, 7.526, 16.058], [0.429, 8.396, 14.505], [8.37, 2.525, 17.197], [4.879, 9.887, 15.232], [2.016, 6.178, 15.731], [1.812, 0.252, 17.482], [8.553, 7.769, 20.644], [3.785, 6.349, 17.776], [3.553, 7.618, 20.384], [0.924, 4.07, 14.022], [8.584, 8.87, 15.089], [1.513, 1.741, 13.599], [4.884, 4.782, 15.629], [9.694, 0.548, 18.486], [9.804, 6.974, 18.793], [9.674, 6.684, 16.298], [8.711, 10.008, 22.819], [2.24, 5.354, 17.254], [0.664, 4.361, 17.376], [2.716, 8.714, 16.31], [9.562, 4.045, 15.524], [5.33, 4.535, 18.254], [6.264, 7.236, 15.521]]}, "run_times": ["melt and quench of 2 cells with the learned potential PET-MAD, 64 runs (183 atoms): 2,870 to 6,989 s each on 4 vCPUs (AMD EPYC, Intel Xeon).", "r²SCAN relaxation, 127 runs (183 atoms): 169 to 1,057 s each on 16 vCPUs (AMD EPYC, Intel Xeon).", "HSE06 single point, 3 runs (183 atoms): 567 to 1,254 s each on 16 vCPUs (AMD EPYC, Intel Xeon)."]}